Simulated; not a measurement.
{"formula": "La2ThS5", "space_group": "Pnma", "property": "lattice thermal conductivity", "of": {"temperature_K": 300}, "method": {"name": "the phonons' Boltzmann equation with three-phonon, four-phonon and isotope scattering, and wave-like tunnelling between branches, on forces from r²SCAN", "program": "The DFT code, phono3py 4.13 and FourPhonon 1.3, with our own scripts for the force constants", "known_error": "In our test of r²SCAN near 300 K on 44 crystals that are bonded in three dimensions, it lay typically 13% above single crystals' measured values and 50% above polycrystals', and one in ten was off by a factor of 2."}, "notes": ["The crystal is taken as perfectly ordered, and any mixing of its elements on one kind of site, as in a solid solution, would usually lower the conductivity, and greatly if their masses differ widely.", "The conductivity is a mean over directions, for the perfect lattice as it is at 0 K, whether or not that survives to this temperature.", "The force constants were fitted to the forces in 46 randomly displaced supercells, with Born charges found by perturbation theory with r²SCAN.", "The strongest bonds set the cubic forces' share, which says little of a loosely held atom.", "The carriers' medians are weighted by the heat that each mode carries, and that of the free path needn't be the product of the other two. These medians follow whichever modes still carry the heat, so more scattering can raise them.", "Branches are counted from the lowest at each wavevector.", "The phonons' mesh has 175 wavevectors, and a listed mode's share of the heat is that of all its equivalent wavevectors together. The modes nearest Γ also stand for the longer waves that the mesh misses, so their shares, and those of the lowest frequencies, depend on the mesh.", "Tunnelling between branches is in the conductivity, and is left out of the shares of the heat and of the medians.", "Wavevectors q are in the reciprocal axes of the conventional cell.", "The vibrations are calculated without spin–orbit coupling, which can shift them with such heavy atoms.", "The remaining notes are on the crystal's structure and ground state.", "The gap in r²SCAN is typically 20 to 30% too narrow, by our tests."], "values": {"conductivity_W_per_m_K": 2.4, "conductivity_by_axis_W_per_m_K": {"a": 2.1, "b": 2.8, "c": 2.4}, "isotopically_pure_conductivity_W_per_m_K": 2.4, "conductivity_in_100_nm_grains_W_per_m_K": 1.6, "conductivity_by_axis_within_one_100_nm_grain_W_per_m_K": {"a": 1.4, "b": 1.9, "c": 1.6}, "frequency_below_which_heat_is_carried_in_100_nm_grains_cm-1": {"50%": 47, "90%": 125}, "percent_of_heat_by_the_lowest_three_branches_in_100_nm_grains": 60, "lattice_thermal_diffusivity_mm2_per_s": 1.5, "isochoric_heat_capacity_MJ_per_m3_K": 1.58, "heat_carriers": {"median_free_path_nm": 45, "median_speed_km_per_s": 2.3, "median_lifetime_ps": 16, "percent_of_heat_capacity_that_carries_half_the_heat": 0.56}, "frequency_below_which_heat_is_carried_cm-1": {"50%": 39, "90%": 100}, "percent_of_heat_by_frequency_cm-1": {"0 to 40": 51, "40 to 60": 27, "60 to 80": 6, "80 to 100": 7, "100 to 120": 3, "120 to 140": 2, "over 140": 5}, "percent_of_heat_by_branch": {"1": 28, "2": 22, "3": 23, "4": 3, "5": 3, "6": 1, "7 to 96": 21}, "modes_that_carry_the_most_heat": [{"branch": 3, "at": "q = (0, 1/5, 0)", "equivalent_wavevectors": 2, "frequency_cm-1": 39, "speed_km_per_s": 4.7, "lifetime_ps": 32, "percent_of_heat": 4.7}, {"branch": 3, "at": "q = (1/5, 0, 0)", "equivalent_wavevectors": 2, "frequency_cm-1": 23, "speed_km_per_s": 4.0, "lifetime_ps": 51, "percent_of_heat": 3.3}, {"branch": 3, "at": "q = (0, 0, 1/7)", "equivalent_wavevectors": 2, "frequency_cm-1": 28, "speed_km_per_s": 4.4, "lifetime_ps": 33, "percent_of_heat": 3.0}, {"branch": 1, "at": "q = (1/5, 1/5, 1/7)", "equivalent_wavevectors": 8, "frequency_cm-1": 28, "speed_km_per_s": 2.3, "lifetime_ps": 34, "percent_of_heat": 3.0}, {"branch": 3, "at": "q = (1/5, 1/5, 0)", "equivalent_wavevectors": 4, "frequency_cm-1": 46, "speed_km_per_s": 4.3, "lifetime_ps": 16, "percent_of_heat": 2.9}, {"branch": 1, "at": "q = (1/5, 1/5, 0)", "equivalent_wavevectors": 4, "frequency_cm-1": 23, "speed_km_per_s": 2.3, "lifetime_ps": 49, "percent_of_heat": 2.5}, {"branch": 3, "at": "q = (1/5, 0, 1/7)", "equivalent_wavevectors": 4, "frequency_cm-1": 35, "speed_km_per_s": 3.9, "lifetime_ps": 21, "percent_of_heat": 2.5}, {"branch": 2, "at": "q = (0, 1/5, 1/7)", "equivalent_wavevectors": 4, "frequency_cm-1": 26, "speed_km_per_s": 2.5, "lifetime_ps": 42, "percent_of_heat": 2.5}], "heat_capacity_weighted_anharmonic_linewidth_percent_of_frequency": 2.1, "cubic_forces_at_classical_thermal_displacements_percent_of_harmonic": 16, "four_phonon_percent_of_heat_carrying_phonons_scattering": 4, "tunnelling_percent_of_conductivity": 10}, "structure": {"cell": {"a": 12.184, "b": 8.385, "c": 7.647}, "sites": [["La", "8d", 0.1767, 0.001, 0.0227], ["Th", "4c", 0.0087, 0.25, 0.5721], ["S", "4c", 0.0022, 0.25, 0.9549], ["S", "4c", 0.1878, 0.25, 0.3324], ["S", "4c", 0.2847, 0.25, 0.8045], ["S", "8d", 0.0974, 0.5403, 0.6625]], "relaxed_in": "r²SCAN", "starting_structure": "a calculated one from the Materials Project"}, "ground_state": {"method": "r²SCAN", "program": "dft", "energy_above_hull_meV_per_atom": 0, "magnetic_order": "none"}, "notes_on_the_results": {"notes": ["The conductivity would be 4% higher without four-phonon scattering, and unchanged in the relaxation-time approximation.", "Our own correction for the longest sound waves, which phono3py's mesh samples poorly, gives 16% of the conductivity.", "The grains' walls are taken to scatter every phonon. The conductivity in grains includes 0.25 W/(m K) of tunnelling, which was calculated again with the walls' scattering added to the modes' widths. The values by axis within one grain include tunnelling.", "Tunnelling isn't calculated again for the mean values without four-phonon scattering and with one isotope of each element, but is held at 0.25 W/(m K).", "By the fitted force constants, the lowest optical mode at Γ is 60 cm⁻¹, moving the atoms mostly along c, with 73% of its kinetic energy on La, 14% on Th and 13% on S; and the lowest mode of the waves that double the cell, at q = (1/2, 0, 0), is 33 cm⁻¹, moving the atoms mostly along c, with 46% of its kinetic energy on La, 33% on Th and 21% on S. Under 40 cm⁻¹ the fit can be off by tens of cm⁻¹, and can hide a weak instability. A mode can be low because its atoms are heavy, so these shares needn't show which atom is held most loosely.", "A separate calculation of its harmonic spectrum, by frozen waves, found no imaginary mode at its own wavevectors."]}, "run_times": {"this_property": ["Drawing of randomly displaced supercells: 2 s on 4 vCPUs (AMD EPYC).", "r²SCAN single point, 50 runs: from 18 s (96 atoms, 4 k-points) to 4.0 min (160 atoms, 2×2×2 k-mesh) on 16 vCPUs, summing to 42 min.", "r²SCAN DFPT permittivity and Born charges with their ground state (32 atoms, 24 k-points, further k-points of its own for the field's response): 3.1 min on 16 vCPUs (Intel Xeon).", "phono3py and FourPhonon, phonon Boltzmann transport with three-phonon scattering and randomly sampled four-phonon processes, after a fit of force constants to given forces (32 atoms, 175 three-phonon q-points): 7.1 min on 16 vCPUs (AMD EPYC).", "Together these used 14 vCPU-hours."]}}